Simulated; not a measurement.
{"formula": "Ba2CoB6O12", "space_group": "R-3", "property": "Raman spectrum", "method": {"name": "harmonic modes at Γ, from force constants by displacements in r²SCAN+U, and Raman tensors by perturbation theory in PBEsol, with Placzek's formula for a powder's areas at 532 nm and 300 K, off resonance", "program": "The DFT code, with our own scripts for the modes, their symmetries and their areas", "known_error": "In our tests on 11 magnets with a gap, ten of them with a U, half of 62 measured Raman lines were met within 1.2%, and nine in ten within 3.8%."}, "notes": ["Strongest means of largest area. Widths aren't calculated, and a narrow line may stand taller.", "At third order the DFT code takes a magnet only in a GGA without a U, whose gap is usually far too narrow, and the response may then be several times too large. So the lines' areas, the permittivity and any longitudinal frequency are unsettled, and nothing that rests on them counts as a value.", "Only a few kinds of bond are examined in naming a mode's motion, so it may also stretch others.", "The magnetic order has less symmetry than the atoms, and the modes are averaged over its domains, so any splitting that it causes is left out.", "Scattering by magnons is left out.", "The remaining notes are on the crystal's structure and ground state.", "In our tests on oxides, the gap in r²SCAN with a U missed measured ones by 0.5 eV on average, and was about as often too wide as too narrow.", "r²SCAN+U can choose the wrong magnetic order, or give one to a crystal that really has none."], "caution": "Some of these results are doubtful; see the notes after them.", "values": {"lines_allowed_by_symmetry": 20, "strongest_line_cm-1": null, "strongest_line_percent_of_area": null, "strongest_line_efficiency_1e-9_per_cm_per_sr": null, "total_efficiency_1e-9_per_cm_per_sr": null, "lines": [{"frequency_cm-1": 94, "symmetry": "Ag", "area_percent_of_strongest": null, "kinetic_energy_and_motion": "Ba 97%"}, {"frequency_cm-1": 100, "symmetry": "Eg", "area_percent_of_strongest": null, "kinetic_energy_and_motion": "Ba 89%"}, {"frequency_cm-1": 146, "symmetry": "Eg", "area_percent_of_strongest": null, "kinetic_energy_and_motion": "O 73%, B 18%; shifts B₃O₆ groups"}, {"frequency_cm-1": 157, "symmetry": "Eg", "area_percent_of_strongest": null, "kinetic_energy_and_motion": "O 84%"}, {"frequency_cm-1": 164, "symmetry": "Ag", "area_percent_of_strongest": null, "kinetic_energy_and_motion": "O 76%, B 24%; shifts B₃O₆ groups"}, {"frequency_cm-1": 216, "symmetry": "Ag", "area_percent_of_strongest": null, "kinetic_energy_and_motion": "O 85%; turns B₃O₆ groups"}, {"frequency_cm-1": 224, "symmetry": "Eg", "area_percent_of_strongest": null, "kinetic_energy_and_motion": "O 96%; bends B₃O₆ groups"}, {"frequency_cm-1": 328, "symmetry": "Ag", "area_percent_of_strongest": null, "kinetic_energy_and_motion": "O 92%; bends B₃O₆ groups"}, {"frequency_cm-1": 407, "symmetry": "Eg", "area_percent_of_strongest": null, "kinetic_energy_and_motion": "O 98%; bends B₃O₆ groups"}, {"frequency_cm-1": 490, "symmetry": "Eg", "area_percent_of_strongest": null, "kinetic_energy_and_motion": "O 78%, B 21%; bends B₃O₆ groups"}, {"frequency_cm-1": 599, "symmetry": "Ag", "area_percent_of_strongest": null, "kinetic_energy_and_motion": "O 68%, B 32%; bends B₃O₆ groups"}, {"frequency_cm-1": 647, "symmetry": "Ag", "area_percent_of_strongest": null, "kinetic_energy_and_motion": "O 74%, B 26%; bends B₃O₆ groups"}, {"frequency_cm-1": 680, "symmetry": "Eg", "area_percent_of_strongest": null, "kinetic_energy_and_motion": "B 86%; bends B₃O₆ groups"}, {"frequency_cm-1": 748, "symmetry": "Ag", "area_percent_of_strongest": null, "kinetic_energy_and_motion": "B 70%, O 30%; bends B₃O₆ groups"}, {"frequency_cm-1": 786, "symmetry": "Ag", "area_percent_of_strongest": null, "kinetic_energy_and_motion": "O 100%"}, {"frequency_cm-1": 972, "symmetry": "Eg", "area_percent_of_strongest": null, "kinetic_energy_and_motion": "O 86%; stretches B–O"}, {"frequency_cm-1": 1114, "symmetry": "Ag", "area_percent_of_strongest": null, "kinetic_energy_and_motion": "B 51%, O 49%; stretches B–O antisymmetrically"}, {"frequency_cm-1": 1234, "symmetry": "Eg", "area_percent_of_strongest": null, "kinetic_energy_and_motion": "B 67%, O 33%; stretches B–O"}, {"frequency_cm-1": 1408, "symmetry": "Eg", "area_percent_of_strongest": null, "kinetic_energy_and_motion": "B 72%, O 28%; stretches B–O"}, {"frequency_cm-1": 1541, "symmetry": "Ag", "area_percent_of_strongest": null, "kinetic_energy_and_motion": "B 74%, O 26%; stretches B–O"}], "optical_modes_by_where_symmetry_allows_them": {"Raman": "10Ag + 10Eg", "infrared": "10Au + 10Eu"}, "mean_electronic_permittivity_in_PBEsol": null}, "structure": {"cell": {"a": 7.083, "c": 16.632}, "sites": [["Ba", "6c", 0, 0, 0.2105], ["Co", "3a", 0, 0, 0], ["B", "18f", 0.0551, 0.2238, 0.5888], ["O", "18f", 0.0031, 0.7644, 0.0802], ["O", "18f", 0.0522, 0.2149, 0.4107]], "relaxed_in": "r²SCAN+U (U = 2.3 eV on Co)", "starting_structure": "a measured one from the Crystallography Open Database"}, "ground_state": {"method": "r²SCAN+U", "program": "dft", "energy_above_hull_meV_per_atom": 6, "magnetic_order": "ferromagnetic", "kind_of_order_is_decided_in_this_method": false}, "notes_on_the_results": {"notes": ["Those differ slightly, which adds to the error of any difference between the runs, and can by itself fail a check.", "By the unsettled areas, the line of largest area, at 157 cm⁻¹ and of symmetry Eg, has an efficiency of 56.9 × 10⁻⁹ per cm and steradian, and 18% of the area of all the lines. Together, they have 310 × 10⁻⁹ per cm and steradian.", "The line at 1541 cm⁻¹ is 90% as strong as the strongest, so a small error could make them change places.", "For the three strongest lines by the unsettled areas, the sites with at least 15% of the kinetic energy are: O2 (59%) and O1 (25%) in the Eg line at 157 cm⁻¹; B (74%) and O1 (26%) in the Ag line at 1541 cm⁻¹; O1 (68%) and O2 (28%) in the Eg line at 224 cm⁻¹. An element's sites are numbered in the structure's order.", "With a least direct gap of only 0.45 eV in PBEsol, the Raman strengths are rough, and in our test a gap of 1.2 eV gave ZnO the wrong strongest line. They grow fast as a gap narrows, so any error in the gap shows in them, and a laser of 2.33 eV that is near the real gap, or above it, gives other strengths, by resonance.", "A separate calculation of its harmonic spectrum, by frozen waves, found no imaginary mode at its own wavevectors.", "The remaining notes are on the crystal's structure and ground state.", "The magnetic order is undecided, since the lowest states are too close to rank with confidence."]}, "run_times": {"this_property": ["r²SCAN+U finite-difference Γ-point phonons with their ground state (21 atoms, 48 k-points, spin-polarised): 49 min on 16 vCPUs (AMD EPYC).", "PBEsol single point (21 atoms, 48 k-points, spin-polarised): 24 s on 4 vCPUs (AMD EPYC).", "PBEsol DFPT Raman tensors and χ⁽²⁾ with their ground state (21 atoms, 4×4×4 k-mesh, 4×4×4 k-mesh for the field's response in a reduced basis, spin-polarised): 20 min on 16 vCPUs (AMD EPYC).", "PBEsol single point (21 atoms, 48 k-points, spin-polarised): 46 s on 4 vCPUs (AMD EPYC).", "PBEsol single point (21 atoms, 210 k-points, spin-polarised): 54 s on 16 vCPUs (AMD EPYC).", "PBEsol single point with band energies, 2 runs (21 atoms, 210 k-points, spin-polarised): 46 s (bands at 53 k-points) and 68 s (bands at 262 k-points) on 16 vCPUs (AMD EPYC).", "Together these used 19 vCPU-hours."]}}